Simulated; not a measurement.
{"formula": "La2CuNiO6", "space_group": "P-1", "property": "band gap", "method": {"name": "HSE06, without phonons or spin–orbit coupling", "program": "dft", "known_error": "In our tests HSE06 left no gap in two magnets that are measured to have one of about 1 eV or more."}, "notes": ["The calculation keeps the crystal's symmetry, so it could miss a gap that needs orbitals or charges to order, or atoms to pair.", "The remaining notes are on the crystal's structure and ground state.", "r²SCAN binds monovalent Cu in oxides too weakly against divalent Cu and the metal, by about 0.1 eV for each Cu atom in our test against measurement. So it makes Cu₂O unstable against CuO and Cu, though the real one is stable.", "r²SCAN+U can choose the wrong magnetic order, or give one to a crystal that really has none."], "caution": "Some of these results are doubtful; see the notes after them.", "structure": {"cell": {"a": 5.401, "b": 5.407, "c": 5.426, "alpha": 91.71, "beta": 119.63, "gamma": 118.14}, "sites": [["La", "2i", 0.4982, 0.7478, 0.2499], ["Cu", "1a", 0, 0, 0], ["Ni", "1g", 0, 0.5, 0.5], ["O", "2i", 0.0156, 0.2942, 0.7879], ["O", "2i", 0.0642, 0.8127, 0.7458], ["O", "2i", 0.4935, 0.7206, 0.7077]], "relaxed_in": "r²SCAN+U (U = 2.4 eV on Ni)", "starting_structure": "a calculated one from the Alexandria database"}, "values": {"band_gap_eV": 0.0, "sizes_of_the_largest_moments_within_atomic_spheres_μB": {"Cu": 0.95, "Ni": 0.84, "O": 0.12}}, "ground_state": {"method": "r²SCAN+U", "program": "dft", "energy_above_hull_meV_per_atom": 24, "band_gap_eV": 0.0, "magnetic_order": "antiferromagnetic", "kind_of_order_is_decided_in_this_method": false}, "notes_on_the_results": {"notes": ["HSE06's state is the lower of two that were found with the d or f orbitals filled differently, by 2 meV per atom.", "The remaining notes are on the crystal's structure and ground state.", "The crystal's relaxation began in space group R-3 with 10 atoms in the primitive cell, and didn't keep that symmetry.", "The magnetic order is undecided, since the lowest states are too close to rank with confidence.", "Against the structure on which the magnetic orders were first compared, the lowest one's relaxation strains the crystal by up to 2.2% and shifts atoms by up to 0.16 Å.", "The crystal comes out as a metal with its U, which suits insulators: a U favours moments, and an order of charges or orbitals that would open a gap can be missed."]}, "run_times": {"this_property": ["HSE06 single point with band energies, 2 runs (20 atoms, 64 k-points, bands at 2 k-points, spin-polarised): 31 to 63 min each on 16 vCPUs (AMD EPYC).", "PBEsol+U single point, 6 runs (20 atoms, 12 k-points, spin-polarised): 10 to 13 s each on 4 vCPUs (AMD EPYC), summing to 70 s.", "PBEsol+U search for the lowest filling of the orbitals (20 atoms, 12 k-points, spin-polarised, light settings): 30 s on 4 vCPUs (AMD EPYC).", "Together these used 25 vCPU-hours."]}}